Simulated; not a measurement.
{"formula": "Cu2FeTi3S8", "space_group": "R-3m", "property": "magnetic ground state among collinear orders", "method": {"name": "r²SCAN", "program": "dft", "known_error": "On metals of V to Ni other than oxides and halides in our tests, it told rightly whether a magnet has a net moment or is an antiferromagnet in 82 of 96, made strong magnets' net moments 14% too large on average, and gave moments to 13 of 22 that have no magnetic order. Its competing phases and elements may have used any of our builds. Put on one zero, their energies agreed within 0.13 meV per atom in nine of ten, but about one magnetic run in fifty ended in another state."}, "notes": ["The moments are spins alone, and a site's is that within a sphere whose radius is about 0.4 of its atom's shortest bond.", "A label such as S2 counts that element's sites, in the structure's order.", "Plain r²SCAN's moments in the antiferromagnetic metals that we tested were about right where the measured ones are large, but 1 to 2 μB too high where those are about 2 μB or less. Plain r²SCAN also gives moments, small or large, to many metals that have no magnetic order.", "Without a U, r²SCAN can turn an insulating sulfide or selenide with moments into a metal, as r²SCAN did GaV₄S₈ in our tests, though most such metals had no gap in HSE06 either."], "caution": "Some of these results are doubtful; see the notes after them.", "values": {"magnetic_order": "antiferromagnetic", "kind_of_order_is_decided_in_this_method": true, "net_moment_μB_per_formula_unit": 0.0, "site_moments_μB": {"Fe": [3.54, -3.54], "S2": [0.05, -0.05]}, "list_of_orders": [{"order": "the ground state's order (spins opposed in 2/3 of the Fe–Fe pairs at 7.04 Å and 2/3 at 7.07 Å)", "energy_meV_per_magnetic_atom": -17.4}, {"order": "spins opposed in 2/3 of the Fe–Fe pairs at 7.04 Å and 1/3 at 7.07 Å", "energy_meV_per_magnetic_atom": -14.8}, {"order": "spins opposed in none of the Fe–Fe pairs at 7.04 Å and all at 7.07 Å", "energy_meV_per_magnetic_atom": -10.9}, {"order": "parallel spins", "energy_meV_per_magnetic_atom": 0}]}, "structure": {"cell": {"a": 7.035, "c": 17.372}, "sites": [["Cu", "6c", 0, 0, 0.3765], ["Fe", "3a", 0, 0, 0], ["Ti", "9d", 0.5, 0, 0.5], ["S", "6c", 0, 0, 0.2462], ["S", "18h", 0.1596, 0.8404, 0.0861]], "relaxed_in": "r²SCAN", "starting_structure": "a calculated one from the Materials Project"}, "ground_state": {"method": "r²SCAN", "program": "dft", "energy_above_hull_meV_per_atom": 16}, "notes_on_the_results": {"notes": ["By their coarse meshes of k-points, the list's energies can be several meV off.", "Spins are opposed in 2/3 of the Fe–Fe pairs at 7.03 Å and in 2/3 at 7.07 Å. The spins form alternating (012) layers, 5.0 Å apart. With its spins parallel, the net moment is 4.18 μB per formula unit, which counts the spin outside the spheres too.", "This is the lowest state found from seven collinear starts. The list's distances and energies, per Fe, are from rougher runs with fewer k-points, on the structure relaxed from parallel spins. With the two compared states relaxed and with the full k-points, this state lies 18.2 meV per Fe below parallel spins. The list leaves out the state without moments, which lies at +718.", "In its magnetic order, a distortion strains the crystal by up to 0.3% and shifts atoms by up to 0.01 Å, which is averaged out in the structure that is given."]}}